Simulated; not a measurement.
{"material": "amorphous Al₀.₉Nb₀.₁O₁.₆ on monolayer MoS₂", "family": "amorphous insulators on monolayer channels", "design": {"channel": "MoS2", "host": "Al", "guest": "Nb", "share": 0.1, "nitrogen": 0}, "what": "one periodic stack of amorphous Al₀.₉Nb₀.₁O₁.₆ and monolayer MoS₂, with two interfaces", "formula": "Al45Mo12Nb5H8O84S24", "method": "A stack is periodic, with one perfect trigonal prismatic sheet of 12 formula units between the two faces of a film of the insulator. The film was melted and quenched alone by the learned potential PET-MAD, with every mass set to 25 u, and four hydrogens on each face, which extra anions balance (two H₂O in an oxide). Restraints kept it within 21 Å, the anions apart, and each hydrogen on an anion near its face. That potential, with D3's dispersion, laid the sheet on the film and set the stack's height. Then r²SCAN+rVV10 relaxed its atoms for up to about eight steps at Γ, and r²SCAN at one other k-point lined up the sheet and the film's middle by the potentials at their atoms. The insulator's edges are medians over 6 cells of the glass alone, which PET-MAD quenched and r²SCAN relaxed. They are from PBE0 with 1/ε∞ of exact exchange, in one snapshot of PET-MAD's zero-point and 300 K vibrations. The sheet is cut from the 2H crystal, as r²SCAN+rVV10 relaxes that. Its edges are the free sheet's in HSE06, each moved as spin–orbit coupling moves r²SCAN's. The code is our DFT code, but for the crystal, the spin–orbit shifts and the glass's ε∞, which are VASP's.", "check_against_measurements": {"summary": "This method failed its check, against 20 barriers for holes by photoemission on MoS₂ and WS₂ of one or more layers. A change of insulator was 1.31 eV off (root mean square), where 0.5 was allowed and predicting no change gives 1.28. The values were 1.0 eV off, and the worst, one each of TiO₂ and ZnO, 2.5 eV. Three changes of channel on silica were 0.95 eV off, against 0.57. Six conduction edges by internal photoemission were from 0.4 eV too low to 1.4 eV too high. These figures are from before hydrogen was tethered to the anions in the melt. The channel's gap, which the barrier for electrons subtracts, is unchecked, as are the density, the permittivity and the bonds.", "properties": {}}, "caveats": ["The barriers rest on the dipoles of the film's faces, which the potential and the assumed amount of hydrogen set, and the standard errors leave that out. The potential feels no long-range field, and nothing keeps a film unpolarised. So a stack's barriers are for the film's middle, between faces whose own can differ by 2 eV. An insulator that is grown on a sheet may meet it quite differently, and its screening of the sheet's gap isn't included.", "A stack has a gap if r²SCAN gives it over 0.3 eV at its one k-point. The others are averaged in, and the mean is unsound if they are the majority.", "By our own rule, a cell is partly crystallised if its cations' strongest Bragg peak is over half a perfect crystal's. Glassy ones have 0.15 to 0.4 of it, and some lie between.", "The hybrid's gaps of these glasses can miss those of real films by about 2 eV either way. Silica's is 9.9 eV against a measured 8.9 (Afanas'ev and Stesmans, 2000).", "The quick quench leaves defects in some films, such as molecules of water, or silicon with under four anions."], "against_photoemission": "This very pair wasn't compared. In the check's Al₂O₃ on monolayer MoS₂, the insulator's conduction edge over the channel's valence edge is 0.31 eV above one group's measured value, and the barrier for holes is 0.61 eV below one group's measured value. In the check's Al₂O₃ on multilayer MoS₂, the barrier for holes is within 0.1 eV of the median of 2 series of measurements (whose values span 0.0 eV). This design may miss by another amount.", "this_stack": {"electron_barrier_ev": 2.258, "hole_barrier_ev": 2.577, "r2scan_gap_at_one_k_point_ev": 2.114}, "mean_of_all_stacks": {"electron_barrier_ev": 1.982, "hole_barrier_ev": 2.853, "percent_with_a_gap": 100.0}, "partly_crystallised": false, "strongest_bragg_peak_of_the_cations": 0.204, "closest_pair_across_without_hydrogen": {"atoms": "S–O", "angstrom": 2.84}, "hydrogens_on_no_anion": 0, "oxygens_with_two_or_more_hydrogens": 0, "quench_ps": 13.8, "structure_from_learned_potential": {"lattice_angstrom": [[11.0, 0.0, 0.0], [-5.5, 9.526, 0.0], [0.0, 0.0, 25.642]], "sites_fractional": [["Mo", 0.1609, 0.6622, 0.0576], ["S", 0.8305, 0.3313, 0.996], ["S", 0.8295, 0.3307, 0.1172], ["Mo", 0.3295, 0.9963, 0.0565], ["S", 0.9962, 0.6632, 0.9963], ["S", 0.9949, 0.6636, 0.1177], ["Mo", 0.1628, 0.1643, 0.0564], ["S", 0.8295, 0.8303, 0.9961], ["S", 0.8297, 0.8302, 0.1167], ["Mo", 0.3286, 0.4963, 0.0567], ["S", 0.9962, 0.1643, 0.996], ["S", 0.9962, 0.164, 0.1174], ["Mo", 0.4952, 0.8301, 0.0565], ["S", 0.1622, 0.4971, 0.9963], ["S", 0.1624, 0.4963, 0.1178], ["Mo", 0.496, 0.3304, 0.0567], ["S", 0.1627, 0.9969, 0.9961], ["S", 0.1631, 0.997, 0.1161], ["Mo", 0.6621, 0.6626, 0.0565], ["S", 0.3297, 0.3305, 0.996], ["S", 0.3298, 0.3306, 0.1175], ["Mo", 0.8298, 0.9977, 0.0566], ["S", 0.4953, 0.6634, 0.9959], ["S", 0.4954, 0.6641, 0.117], ["Mo", 0.663, 0.1644, 0.0562], ["S", 0.326, 0.8267, 0.9973], ["S", 0.3294, 0.8304, 0.1177], ["Mo", 0.8294, 0.4973, 0.0568], ["S", 0.4958, 0.1639, 0.9959], ["S", 0.4965, 0.1641, 0.1171], ["Mo", 0.9959, 0.8292, 0.0565], ["S", 0.6626, 0.4963, 0.996], ["S", 0.6626, 0.4968, 0.1173], ["Mo", 0.9964, 0.3305, 0.0569], ["S", 0.6628, 0.9969, 0.9959], ["S", 0.6624, 0.9985, 0.1168], ["O", 0.4422, 0.8031, 0.7283], ["Al", 0.1868, 0.1261, 0.7336], ["Al", 0.5588, 0.7135, 0.2668], ["Al", 0.261, 0.8822, 0.4586], ["O", 0.3059, 0.5063, 0.5632], ["O", 0.6713, 0.1725, 0.4832], ["O", 0.7318, 0.5741, 0.382], ["Al", 0.1684, 0.675, 0.629], ["O", 0.5757, 0.0614, 0.3828], ["O", 0.5278, 0.5577, 0.2315], ["Al", 0.7521, 0.9268, 0.7976], ["O", 0.8385, 0.6822, 0.7053], ["O", 0.6109, 0.5768, 0.4729], ["Al", 0.9962, 0.5329, 0.7675], ["O", 0.576, 0.8961, 0.2972], ["Al", 0.6703, 0.5324, 0.53], ["Al", 0.8288, 0.48, 0.3745], ["Al", 0.0444, 0.6838, 0.5158], ["O", 0.7182, 0.7743, 0.307], ["O", 0.1504, 0.3231, 0.8516], ["Nb", 0.3889, 0.4216, 0.2738], ["O", 0.0884, 0.9544, 0.7658], ["Al", 0.8441, 0.2918, 0.4801], ["Al", 0.9217, 0.7256, 0.6439], ["Al", 0.2678, 0.475, 0.456], ["O", 0.6025, 0.5669, 0.5868], ["O", 0.1562, 0.5425, 0.748], ["O", 0.7779, 0.7747, 0.8135], ["Al", 0.4147, 0.4798, 0.6086], ["O", 0.9138, 0.0813, 0.2881], ["O", 0.9202, 0.3567, 0.8013], ["O", 0.1175, 0.1003, 0.4292], ["O", 0.4025, 0.2437, 0.251], ["O", 0.5994, 0.9419, 0.8053], ["O", 0.4546, 0.9432, 0.9036], ["Nb", 0.9134, 0.0345, 0.4521], ["O", 0.599, 0.1774, 0.7636], ["Al", 0.9553, 0.9887, 0.5855], ["O", 0.3899, 0.6066, 0.2955], ["O", 0.1402, 0.5046, 0.6465], ["O", 0.34, 0.8181, 0.6351], ["O", 0.4096, 0.0357, 0.7045], ["O", 0.9898, 0.8037, 0.3363], ["O", 0.3864, 0.0687, 0.5932], ["O", 0.9045, 0.9898, 0.52], ["Al", 0.7519, 0.944, 0.2827], ["Al", 0.1408, 0.7714, 0.3451], ["O", 0.1735, 0.0945, 0.3269], ["O", 0.0199, 0.6981, 0.7852], ["O", 0.1587, 0.8981, 0.8728], ["Al", 0.3406, 0.6473, 0.7687], ["O", 0.1977, 0.9083, 0.3965], ["O", 0.6753, 0.8542, 0.2204], ["Al", 0.2603, 0.0322, 0.5431], ["Al", 0.2022, 0.4301, 0.7014], ["O", 0.3732, 0.6824, 0.8337], ["Al", 0.8194, 0.0189, 0.6842], ["O", 0.8471, 0.4361, 0.7258], ["O", 0.4222, 0.8924, 0.464], ["Al", 0.3151, 0.2052, 0.4385], ["O", 0.8433, 0.5411, 0.6305], ["O", 0.4823, 0.2779, 0.4045], ["Al", 0.7789, 0.2642, 0.7523], ["O", 0.3214, 0.7793, 0.3514], ["O", 0.0871, 0.2534, 0.5778], ["O", 0.3277, 0.09, 0.4813], ["O", 0.6647, 0.9015, 0.6463], ["O", 0.5935, 0.3004, 0.6591], ["Al", 0.2833, 0.0634, 0.2816], ["O", 0.8859, 0.4289, 0.4338], ["O", 0.8265, 0.9164, 0.7366], ["O", 0.276, 0.3648, 0.6564], ["O", 0.1408, 0.0461, 0.2343], ["O", 0.339, 0.905, 0.8009], ["O", 0.8951, 0.35, 0.5465], ["O", 0.4356, 0.0793, 0.3131], ["O", 0.4827, 0.6505, 0.6408], ["O", 0.1086, 0.4332, 0.4866], ["O", 0.3495, 0.3787, 0.4449], ["Al", 0.5308, 0.4806, 0.4043], ["O", 0.715, 0.3387, 0.3382], ["Nb", 0.0192, 0.2484, 0.8061], ["O", 0.0837, 0.6066, 0.5685], ["O", 0.6278, 0.7869, 0.5406], ["O", 0.9631, 0.0717, 0.644], ["O", 0.1337, 0.051, 0.5756], ["O", 0.3586, 0.2399, 0.7578], ["Nb", 0.5651, 0.7345, 0.4735], ["Al", 0.588, 0.023, 0.4486], ["O", 0.6484, 0.3675, 0.5538], ["O", 0.0187, 0.5888, 0.3601], ["Al", 0.7356, 0.4811, 0.6904], ["O", 0.3795, 0.6412, 0.4827], ["O", 0.4514, 0.4262, 0.3387], ["Al", 0.5095, 0.2563, 0.5973], ["Al", 0.4792, 0.7999, 0.6617], ["Al", 0.4411, 0.8579, 0.8462], ["O", 0.3797, 0.3034, 0.5867], ["Al", 0.8141, 0.7448, 0.3546], ["Al", 0.0777, 0.9667, 0.3773], ["O", 0.1626, 0.8608, 0.5208], ["Al", 0.8323, 0.4553, 0.5711], ["O", 0.8478, 0.8085, 0.6065], ["O", 0.6898, 0.9286, 0.4464], ["Al", 0.0705, 0.5334, 0.42], ["O", 0.1072, 0.7968, 0.647], ["Al", 0.086, 0.141, 0.2777], ["O", 0.206, 0.868, 0.2802], ["Al", 0.202, 0.2025, 0.6196], ["O", 0.3623, 0.5104, 0.7424], ["O", 0.8596, 0.5988, 0.5265], ["O", 0.5316, 0.5285, 0.8251], ["Al", 0.6539, 0.7478, 0.606], ["Nb", 0.1158, 0.4258, 0.5644], ["Al", 0.5588, 0.2081, 0.3616], ["Al", 0.2908, 0.9663, 0.6515], ["O", 0.8887, 0.8949, 0.3984], ["Al", 0.1608, 0.8659, 0.8071], ["Al", 0.4573, 0.4322, 0.7683], ["Al", 0.4851, 0.9802, 0.7559], ["Al", 0.4711, 0.9428, 0.3331], ["O", 0.1245, 0.6857, 0.4567], ["Al", 0.4992, 0.2296, 0.7217], ["O", 0.5951, 0.4317, 0.7344], ["O", 0.1144, 0.2472, 0.7402], ["Al", 0.3617, 0.6406, 0.3602], ["O", 0.891, 0.0709, 0.8298], ["O", 0.2134, 0.5147, 0.3957], ["O", 0.2221, 0.0915, 0.6699], ["Al", 0.9005, 0.805, 0.7579], ["O", 0.8123, 0.1466, 0.7218], ["O", 0.1952, 0.3174, 0.262], ["O", 0.9162, 0.1981, 0.4457], ["O", 0.5069, 0.6452, 0.3964], ["H", 0.7262, 0.8298, 0.1957], ["H", 0.1548, 0.0602, 0.1971], ["H", 0.1234, 0.8346, 0.2586], ["H", 0.4987, 0.2635, 0.2521], ["H", 0.3766, 0.9601, 0.9063], ["H", 0.4738, 0.5589, 0.843], ["H", 0.6953, 0.6793, 0.8205], ["H", 0.0757, 0.8846, 0.8901]]}, "structure_after_r2scan": {"lattice_angstrom": [[11.0, 0.0, 0.0], [-5.5, 9.526, 0.0], [0.0, 0.0, 25.642]], "sites_fractional": [["Mo", 0.1374, 0.6457, 0.0553], ["S", 0.8056, 0.3137, 0.9934], ["S", 0.8042, 0.3127, 0.1153], ["Mo", 0.3054, 0.9793, 0.0543], ["S", 0.9718, 0.6461, 0.9937], ["S", 0.9704, 0.6459, 0.1158], ["Mo", 0.1383, 0.1474, 0.0545], ["S", 0.8047, 0.813, 0.9936], ["S", 0.8049, 0.8124, 0.1149], ["Mo", 0.3048, 0.4801, 0.0546], ["S", 0.9716, 0.1469, 0.9936], ["S", 0.9716, 0.1465, 0.1158], ["Mo", 0.4715, 0.8134, 0.0542], ["S", 0.1379, 0.4799, 0.9939], ["S", 0.1382, 0.4791, 0.1159], ["Mo", 0.4712, 0.3131, 0.0546], ["S", 0.1382, 0.9802, 0.9938], ["S", 0.1389, 0.9797, 0.1144], ["Mo", 0.6374, 0.6458, 0.0544], ["S", 0.3048, 0.3136, 0.9935], ["S", 0.3052, 0.3138, 0.1157], ["Mo", 0.8052, 0.9803, 0.0547], ["S", 0.4711, 0.6464, 0.9933], ["S", 0.4714, 0.6473, 0.1152], ["Mo", 0.6383, 0.1466, 0.0539], ["S", 0.3023, 0.8102, 0.9943], ["S", 0.3055, 0.8133, 0.1158], ["Mo", 0.8044, 0.4797, 0.0545], ["S", 0.4713, 0.1469, 0.9935], ["S", 0.4719, 0.1462, 0.1153], ["Mo", 0.9714, 0.8123, 0.0544], ["S", 0.6377, 0.4794, 0.9935], ["S", 0.6377, 0.4795, 0.1155], ["Mo", 0.9715, 0.313, 0.0547], ["S", 0.6394, 0.9797, 0.9934], ["S", 0.6379, 0.981, 0.1149], ["O", 0.448, 0.8057, 0.7289], ["Al", 0.1927, 0.1287, 0.7343], ["Al", 0.5639, 0.7195, 0.2674], ["Al", 0.2676, 0.8877, 0.4591], ["O", 0.3117, 0.5066, 0.5615], ["O", 0.6824, 0.1787, 0.4841], ["O", 0.7395, 0.5796, 0.3826], ["Al", 0.1754, 0.6808, 0.6295], ["O", 0.5824, 0.0675, 0.3835], ["O", 0.5335, 0.5638, 0.2322], ["Al", 0.7584, 0.9319, 0.7982], ["O", 0.8443, 0.6861, 0.706], ["O", 0.6164, 0.5816, 0.4732], ["Al", 0.003, 0.5349, 0.768], ["O", 0.5821, 0.9006, 0.2981], ["Al", 0.6755, 0.5367, 0.5302], ["Al", 0.8366, 0.4854, 0.3753], ["Al", 0.0516, 0.6891, 0.5165], ["O", 0.724, 0.7787, 0.3074], ["O", 0.1573, 0.3291, 0.852], ["Nb", 0.3958, 0.4268, 0.2744], ["O", 0.0936, 0.9563, 0.7658], ["Al", 0.8552, 0.2982, 0.4809], ["Al", 0.9271, 0.7293, 0.6445], ["Al", 0.2728, 0.4795, 0.458], ["O", 0.6069, 0.57, 0.587], ["O", 0.1629, 0.543, 0.7485], ["O", 0.7842, 0.7795, 0.8142], ["Al", 0.4189, 0.4822, 0.6085], ["O", 0.9203, 0.0859, 0.2893], ["O", 0.9259, 0.3598, 0.8019], ["O", 0.1237, 0.1043, 0.4296], ["O", 0.4088, 0.2482, 0.2508], ["O", 0.6052, 0.9457, 0.806], ["O", 0.4603, 0.9481, 0.9041], ["Nb", 0.9192, 0.038, 0.4523], ["O", 0.6053, 0.181, 0.7643], ["Al", 0.9599, 0.991, 0.5858], ["O", 0.3959, 0.6113, 0.2965], ["O", 0.148, 0.5098, 0.6466], ["O", 0.3465, 0.8234, 0.6359], ["O", 0.416, 0.0397, 0.7051], ["O", 0.9968, 0.8091, 0.3362], ["O", 0.3916, 0.0724, 0.5938], ["O", 0.9097, 0.9924, 0.5204], ["Al", 0.7583, 0.9489, 0.2833], ["Al", 0.1472, 0.7763, 0.3456], ["O", 0.1812, 0.1003, 0.3275], ["O", 0.0283, 0.6996, 0.7857], ["O", 0.1627, 0.9018, 0.8725], ["Al", 0.3479, 0.6501, 0.7695], ["O", 0.2034, 0.9126, 0.3971], ["O", 0.6809, 0.8597, 0.221], ["Al", 0.2665, 0.0383, 0.5435], ["Al", 0.2096, 0.4335, 0.7025], ["O", 0.3778, 0.6863, 0.8344], ["Al", 0.8256, 0.0226, 0.6846], ["O", 0.8542, 0.4394, 0.7259], ["O", 0.4299, 0.8997, 0.4646], ["Al", 0.3217, 0.211, 0.4389], ["O", 0.8488, 0.5448, 0.6312], ["O", 0.4899, 0.2842, 0.4054], ["Al", 0.7851, 0.2678, 0.7529], ["O", 0.3281, 0.7848, 0.3522], ["O", 0.0905, 0.2572, 0.5789], ["O", 0.3344, 0.0962, 0.4818], ["O", 0.6706, 0.9047, 0.6467], ["O", 0.5988, 0.304, 0.6597], ["Al", 0.2905, 0.0693, 0.2818], ["O", 0.8933, 0.4343, 0.4345], ["O", 0.8321, 0.9205, 0.7371], ["O", 0.281, 0.3688, 0.6566], ["O", 0.1471, 0.0517, 0.2349], ["O", 0.3455, 0.9096, 0.8014], ["O", 0.9023, 0.3556, 0.5481], ["O", 0.4423, 0.0854, 0.3139], ["O", 0.4855, 0.6539, 0.64], ["O", 0.1125, 0.4386, 0.4875], ["O", 0.355, 0.3838, 0.4459], ["Al", 0.538, 0.4861, 0.4047], ["O", 0.7227, 0.3441, 0.3391], ["Nb", 0.0261, 0.2527, 0.8066], ["O", 0.0937, 0.6141, 0.5689], ["O", 0.6323, 0.7902, 0.5406], ["O", 0.9701, 0.0737, 0.6448], ["O", 0.1386, 0.0551, 0.576], ["O", 0.3647, 0.2427, 0.7584], ["Nb", 0.5695, 0.7396, 0.4733], ["Al", 0.5956, 0.03, 0.4493], ["O", 0.6525, 0.3711, 0.5541], ["O", 0.026, 0.5941, 0.3608], ["Al", 0.7419, 0.4849, 0.6913], ["O", 0.3842, 0.6489, 0.4824], ["O", 0.4582, 0.4307, 0.3394], ["Al", 0.5144, 0.26, 0.598], ["Al", 0.485, 0.8038, 0.6622], ["Al", 0.4462, 0.8619, 0.8469], ["O", 0.3838, 0.3057, 0.5872], ["Al", 0.8212, 0.7496, 0.3545], ["Al", 0.0842, 0.9715, 0.3775], ["O", 0.1686, 0.8668, 0.521], ["Al", 0.8354, 0.4581, 0.5718], ["O", 0.8521, 0.8108, 0.6069], ["O", 0.6964, 0.9347, 0.4468], ["Al", 0.0779, 0.5391, 0.4209], ["O", 0.1126, 0.8012, 0.6475], ["Al", 0.0927, 0.1465, 0.2785], ["O", 0.2134, 0.8739, 0.2807], ["Al", 0.2048, 0.2051, 0.6205], ["O", 0.3706, 0.514, 0.743], ["O", 0.8657, 0.6024, 0.5271], ["O", 0.5371, 0.528, 0.8268], ["Al", 0.6578, 0.7505, 0.6059], ["Nb", 0.1219, 0.4307, 0.566], ["Al", 0.566, 0.2143, 0.3622], ["Al", 0.2972, 0.9708, 0.6522], ["O", 0.8952, 0.8992, 0.3985], ["Al", 0.1664, 0.8677, 0.8071], ["Al", 0.4635, 0.4343, 0.7694], ["Al", 0.4914, 0.9841, 0.7565], ["Al", 0.4776, 0.9485, 0.3339], ["O", 0.1327, 0.6914, 0.4576], ["Al", 0.5056, 0.2331, 0.7224], ["O", 0.6017, 0.4349, 0.7355], ["O", 0.1209, 0.2495, 0.7411], ["Al", 0.3676, 0.6454, 0.3611], ["O", 0.8992, 0.0746, 0.8302], ["O", 0.2203, 0.5195, 0.3968], ["O", 0.2285, 0.0957, 0.6705], ["Al", 0.9055, 0.8101, 0.7582], ["O", 0.8186, 0.1506, 0.7221], ["O", 0.2025, 0.323, 0.2631], ["O", 0.9253, 0.2031, 0.4461], ["O", 0.5132, 0.6499, 0.397], ["H", 0.729, 0.834, 0.1955], ["H", 0.1574, 0.0624, 0.1974], ["H", 0.1308, 0.8397, 0.259], ["H", 0.5049, 0.2678, 0.2511], ["H", 0.3838, 0.9674, 0.9063], ["H", 0.4794, 0.5564, 0.8459], ["H", 0.7038, 0.6845, 0.8227], ["H", 0.0804, 0.8924, 0.8891]]}, "definitions": "The barrier for holes is the channel's valence edge less the insulator's, and that for electrons is the insulator's conduction edge less the channel's. By our own rule, the glass's valence edge passes over one filled level for every 20 anions, which in oxides usually puts it 0.2 to 0.7 eV under the highest, and with nitrogen can put it further. Its conduction edge passes over up to as many empty levels that are spread over fewer than ten atoms.", "run_times": ["r²SCAN and HSE06 on the channel in our DFT code, 2 runs (3 to 12 atoms): 8 to 30 s each on 16 vCPUs (AMD EPYC, Intel Xeon).", "melt, quench and vibrations of the glass with PET-MAD, 6 runs (120 atoms): 2,654 to 5,078 s each on 4 vCPUs (AMD EPYC).", "r²SCAN relaxation of the glass in our DFT code, 6 runs (120 atoms): 116 to 517 s each on 16 vCPUs (AMD EPYC, Intel Xeon).", "levels of the glass in our DFT code, once with HSE06 and twice with dielectric-dependent PBE0, 6 runs (120 atoms): 138 to 268 s each on 16 vCPUs (AMD EPYC).", "melt and quench of the film with PET-MAD, 16 runs (142 atoms): 1,192 to 1,710 s each on 4 vCPUs (Intel Xeon).", "relaxation of the sheet on the film with PET-MAD and D3, 16 runs (178 atoms): 500 to 867 s each on 4 vCPUs (AMD EPYC).", "r²SCAN+rVV10 relaxation of the stack in our DFT code, 16 runs (178 atoms): 46 to 135 s each on 16 vCPUs (AMD EPYC, Intel Xeon)."]}